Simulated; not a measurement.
{"formula": "PrCu4Al8", "space_group": "I4/mmm", "property": "plasma frequency and Fermi velocity", "method": {"name": "r²SCAN", "program": "Our DFT code and BoltzTraP2 26.3.1", "known_error": "In our tests on 28 metals, its plasma frequencies missed the measured ones by 13% in the median and were mostly too high, most of all in the magnets Fe and FeSn, at 1.7 and 2.6 times the measured."}, "notes": ["BoltzTraP2 interpolated the bands from 1765 irreducible k-points. The sums over the Fermi surface are at 300 K, without spin–orbit coupling. The plasma frequency is Drude's, unscreened. All electrons are taken to have one mean free path λ, which isn't calculated. Correlations that make electrons heavier are left out.", "The remaining notes are on the crystal's structure and ground state.", "Pr is calculated as trivalent, with its 4f electrons held in the core, so their moment and levels are left out. Its PAW file is pslibrary's, regenerated with an added f projector that was set by agreement with VASP."], "structure": {"cell": {"a": 8.807, "c": 5.136}, "sites": [["Pr", "2a", 0, 0, 0], ["Cu", "8f", 0.25, 0.25, 0.25], ["Al", "8i", 0.3495, 0, 0], ["Al", "8j", 0.2774, 0.5, 0]], "relaxed_in": "r²SCAN", "starting_structure": "a calculated one from the Materials Project"}, "values": {"plasma_frequency_eV": 4.43, "rms_fermi_velocity_1e5_m_per_s": 6.99, "resistivity_times_mean_free_path_1e-16_ohm_m2": 18.4, "lowest_plasma_frequency_eV": 4.36, "highest_plasma_frequency_eV": 4.56, "resistivity_times_mean_free_path_along_best_axis_1e-16_ohm_m2": 17.0, "resistivity_times_mean_free_path_along_worst_axis_1e-16_ohm_m2": 19.2}, "ground_state": {"method": "r²SCAN", "program": "our DFT code", "energy_above_hull_meV_per_atom": 1, "magnetic_order_without_4f_moments": "none"}, "notes_on_the_results": {"notes": ["The plasma frequency is 4.36 eV in the ab plane and 4.56 along c, with a root mean square of 4.43. On their own k-mesh, these sums have 0.24 states per eV and atom at the Fermi level.", "The resistivity times λ is 19.2 × 10⁻¹⁶ Ω m² in the ab plane and 17.0 along c, with a harmonic mean of 18.4."]}, "run_times": {"this_property": ["Our DFT code, r²SCAN single point with band energies (13 atoms, 256 k-points, bands at 46 k-points): 13 s on 4 vCPUs (AMD EPYC).", "Our DFT code, r²SCAN single point with band energies, 9 runs (13 atoms, 256 k-points): from 13 s (bands at 120 k-points) to 28 s (bands at 882 k-points) on 16 vCPUs (AMD EPYC), summing to 2.5 min.", "BoltzTraP2, band interpolation and Boltzmann transport, 5 runs (13 atoms): from 6 s (6 bands, 46 irreducible k-points) to 25 s (7 bands, 1,765 irreducible k-points) on 4 vCPUs (AMD EPYC), summing to 59 s.", "Together these used 45 vCPU-minutes."]}}